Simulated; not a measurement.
{"formula": "C13H18N4O2", "space_group": "P-1", "property": "effective masses", "method": {"name": "r²SCAN+rVV10 without spin–orbit coupling or phonons, as the bare bands' conductivity masses, averaged over each edge's carriers at 300 K", "program": "The DFT code and BoltzTraP2 26.3.1"}, "notes": ["A carrier's mass is the harmonic mean over directions.", "The distance to the next band is the least at one k-point, among the states within 0.1 eV of the edge.", "Values are capped at 50 mₑ. A heavier mass is only rough, and the interpolation's noise can make it far too light.", "Coordinates of k are in the reciprocal axes of the conventional cell.", "The remaining notes are on the crystal's structure and ground state.", "In a crystal of molecules, the gap in r²SCAN+rVV10 was typically 35 to 45% narrower than by G₀W₀ in our tests."], "values": {"electron_mass_mₑ": 9.5, "electron_masses_by_direction_mₑ": {"at 13° from [1−11]": 4.5, "at 10° from [10−1]": 16, "at 14° from [110]": 35}, "electron_density_of_states_mass_mₑ": 9.1, "effective_density_of_conduction_states_at_300_K_per_cm3": 6.9e+20, "conduction_bottom_at": "zone-boundary point k = (0.5, 0, 0.5)", "distance_to_the_next_conduction_band_eV": 0.0, "hole_mass_mₑ": 3.9, "hole_masses_by_direction_mₑ": {"along a": 1.3, "at 7° from the normal to the ac plane": "over 50", "at 9° from the normal to the ab plane": "over 50"}, "hole_density_of_states_mass_mₑ": 9.5, "effective_density_of_valence_states_at_300_K_per_cm3": 7.4e+20, "valence_top_at": "zone-boundary point k = (0.5, 0.5, 0)", "distance_to_the_next_valence_band_eV": 0.0}, "structure": {"cell": {"a": 7.64, "b": 9.395, "c": 9.617, "alpha": 71.02, "beta": 76.61, "gamma": 75.51}, "sites": [["C", "2i", 0.0225, 0.0774, 0.2877], ["C", "2i", 0.0069, 0.3119, 0.6255], ["C", "2i", 0.1107, 0.7074, 0.236], ["C", "2i", 0.1772, 0.2304, 0.6582], ["C", "2i", 0.2226, 0.0337, 0.3007], ["C", "2i", 0.2234, 0.7151, 0.6989], ["C", "2i", 0.2317, 0.421, 1.0116], ["C", "2i", 0.2775, 0.5549, 0.6792], ["C", "2i", 0.2916, 0.0662, 0.8948], ["C", "2i", 0.306, 0.651, 0.2036], ["C", "2i", 0.3566, 0.2057, 0.5609], ["C", "2i", 0.4086, 0.4028, 0.9097], ["C", "2i", 0.4181, 0.6723, 0.0625], ["H", "2i", -0.0017, 0.0849, 0.1777], ["H", "2i", 0.0257, 0.6247, 0.4835], ["H", "2i", 0.0563, 1.0032, 0.6289], ["H", "2i", 0.1389, 0.3553, 0.9996], ["H", "2i", 0.1576, 0.5004, 0.7162], ["H", "2i", 0.1623, 0.5409, 0.991], ["H", "2i", 0.2438, 0.0264, 0.4114], ["H", "2i", 0.2213, -0.0045, 0.9952], ["H", "2i", 0.2774, 0.9215, 0.2813], ["H", "2i", 0.2552, 0.3812, 0.1266], ["H", "2i", 0.3002, 0.1162, 0.2186], ["H", "2i", 0.324, 0.5632, 0.5605], ["H", "2i", 0.3443, 0.2652, 0.4449], ["H", "2i", 0.3737, 0.1299, 0.923], ["H", "2i", 0.3809, -0.008, 0.8302], ["H", "2i", 0.3778, 0.7299, 0.9548], ["H", "2i", 0.4086, 0.0835, 0.5719], ["H", "2i", 0.4595, 0.2494, 0.5895], ["O", "2i", 0.0469, 0.7715, 0.6888], ["O", "2i", 0.3257, 0.7826, 0.7205], ["N", "2i", 0.0193, 0.7951, 0.1244], ["N", "2i", 0.1547, 0.1685, 0.8083], ["N", "2i", 0.4033, 0.5687, 0.3126], ["N", "2i", 0.4231, 0.4619, 0.7592]], "relaxed_in": "r²SCAN+rVV10", "starting_structure": "a measured one from the Crystallography Open Database"}, "ground_state": {"method": "r²SCAN+rVV10", "program": "dft", "energy_above_hull_meV_per_atom": 189, "magnetic_order": "none"}, "notes_on_the_results": {"notes": ["The valence band comes within 0.02 eV of its top at the zone-boundary point k = (0.5, 0, 0.5) too.", "Holes, whose edge lies at the zone-boundary point k = (0.5, 0.5, 0): 1.30 mₑ along a, 160 at 7° from the normal to the ac plane and 210 at 9° from the normal to the ab plane, with a harmonic mean of 3.86. Their band comes within 0.02 eV of that edge at the zone-boundary point k = (0.5, 0, 0.5), where the gap counts as direct. Their density-of-states mass, with all bands and valleys, is 9.52 mₑ. At the edge's own wavevector, the next band lies 0.03 eV lower. Among the states within 0.1 eV of the edge, that vertical distance falls to zero.", "The remaining notes are on the crystal's structure and ground state.", "Its volume ends 8% smaller than in the measured structure from which it began. The calculation leaves out thermal and zero-point expansion."], "on_the_method": {"known_error": "We have no test on crystals of molecules or on bands as narrow as its electrons' and holes', whose masses depend strongly on the functional, and whose real carriers often hop as small polarons."}}, "run_times": {"this_property": ["r²SCAN+rVV10 single point with band energies, 5 runs (74 atoms, 18 k-points): from 33 s (bands at 51 k-points) to 1.9 min (bands at 320 k-points) on 16 vCPUs (Intel Xeon), summing to 5.6 min.", "BoltzTraP2, band interpolation and Boltzmann transport (74 atoms, 7 bands, 574 irreducible k-points): 5 s on 4 vCPUs (AMD EPYC).", "Together these used 90 vCPU-minutes."]}}